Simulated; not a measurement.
{"formula": "La2AuGaTe5", "space_group": "Cmc2_1", "property": "electric field gradients and quadrupole couplings", "method": {"name": "r²SCAN+rVV10", "program": "dft", "known_error": "These runs use's own PAW data, which differ from the ground state's."}, "notes": ["The gradients are for atoms at rest. Vzz is the tensor's principal value of largest size. A coupling is the size of eQVzz/h, for the isotope's tabulated quadrupole moment Q (Stone, IAEA, INDC(NDS)-0833, 2021). A site's number counts its element's sites in the structure's order.", "Spin–orbit coupling is left out, which can move the gradients at and beside Au and Te. In our tests it moved some heavy elements' by next to nothing, and Bi's in Bi₂Se₃ by over half.", "The remaining notes are on the crystal's structure and ground state.", "The ground state's band edges weren't searched for again with spin–orbit coupling, so its gap with that may be too wide. The ground state's two gaps alone don't show whether spin–orbit coupling has inverted the bands.", "Without spin–orbit coupling, a narrow gap in r²SCAN+rVV10 of a compound of Sb, Te, Hg or Tl can be too wide as well as too narrow.", "With spin–orbit coupling a gap in r²SCAN+rVV10 is usually too narrow, unless the bands are inverted, so it needn't be nearer the real one than the gap without."], "caution": "Some of these results are doubtful; see the notes after them.", "structure": {"cell": {"a": 4.426, "b": 19.579, "c": 12.845}, "sites": [["La", "4a", 0, 0.114, 0], ["La", "4a", 0, 0.1289, 0.3815], ["Au", "4a", 0, 0.2633, 0.5604], ["Ga", "4a", 0, 0.4201, 0.2217], ["Te", "4a", 0, 0.0428, 0.616], ["Te", "4a", 0, 0.3102, 0.0372], ["Te", "4a", 0, 0.3103, 0.3393], ["Te", "4a", 0, 0.3696, 0.689], ["Te", "4a", 0, 0.4986, 0.3962]], "relaxed_in": "r²SCAN+rVV10", "starting_structure": "a calculated one from the Alexandria database"}, "values": {"sites": {"La1": {"Vzz_1e21_V_per_m2": 5.08, "asymmetry": 0.31, "isotope": "139La", "quadrupole_coupling_size_MHz": 25.3, "highest_NQR_line_MHz": 5.37}, "La2": {"Vzz_1e21_V_per_m2": 5.89, "asymmetry": 0.48, "isotope": "139La", "quadrupole_coupling_size_MHz": 29.4, "highest_NQR_line_MHz": 6.14}, "Au": {"Vzz_1e21_V_per_m2": 27.3, "asymmetry": 0.1, "Vzz_axis": "at 79° to its shortest bond (to Te)", "isotope": "197Au", "quadrupole_coupling_size_MHz": 361, "highest_NQR_line_MHz": 181}, "Ga": {"Vzz_1e21_V_per_m2": -2.54, "asymmetry": 0.98, "isotope": "69Ga", "quadrupole_coupling_size_MHz": 10.5, "highest_NQR_line_MHz": 6.02}, "Te1": {"Vzz_1e21_V_per_m2": -37.3, "asymmetry": 0.64}, "Te2": {"Vzz_1e21_V_per_m2": -24.8, "asymmetry": 0.23}, "Te3": {"Vzz_1e21_V_per_m2": 42.2, "asymmetry": 0.2}, "Te4": {"Vzz_1e21_V_per_m2": 24.9, "asymmetry": 0.13}, "Te5": {"Vzz_1e21_V_per_m2": 16.6, "asymmetry": 0.02}}}, "ground_state": {"method": "r²SCAN+rVV10", "program": "dft", "energy_above_hull_meV_per_atom": 74, "magnetic_order": "none"}, "notes_on_the_results": {"notes": ["Among the atoms of Au, Vzz lies along 2 different directions.", "By Löwdin's projections in the DFT code, Au's d orbitals hold 9.70 electrons, and dxy + dx²−y² − (dxz + dyz)/2 − dz² is −0.07, with z along the axis of Vzz. These counts move charge from anions to cations, so they compare only between sites with like neighbours, and to about 0.03 electron. A positive imbalance makes Vzz more positive, but uneven p orbitals, which aren't counted, often outweigh it.", "The gradient at Au is less sure than the known error says. Those of linear gold(I) were 11 to 38% too small, and those of square-planar gold(III) up to 1.9 mm/s off, most of all where the measured one is near zero.", "Where the asymmetry is near 1, Vzz's sign and axis say little."]}, "run_times": {"this_property": ["r²SCAN+rVV10 single point with electric field gradients (18 atoms, 80 k-points): 2.0 min on 4 vCPUs (Intel Xeon).", "r²SCAN+rVV10 single point (18 atoms, 80 k-points): 39 s on 16 vCPUs (AMD EPYC).", "Together these used 18 vCPU-minutes."]}}